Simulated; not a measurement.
{"formula": "LiYbO2", "space_group": "I4_1/amd", "property": "electric field gradients and quadrupole couplings", "method": {"name": "r²SCAN", "program": "dft", "known_error": "In our tests on 74 crystals, none a known magnet or with a U, 83 quadrupole couplings lay typically 10% from the measured ones, but small ones can be far off, and in four salts with nearly degenerate d orbitals Fe's Mössbauer splittings were mostly 1.6 to 3 times too large."}, "notes": ["The gradients are for atoms at rest. Vzz is the tensor's principal value of largest size. A coupling is the size of eQVzz/h, for the isotope's tabulated quadrupole moment Q (Stone, IAEA, INDC(NDS)-0833, 2021).", "Spin–orbit coupling is left out, which can move the gradients at and beside Yb. In our tests it moved some heavy elements' by next to nothing, and Bi's in Bi₂Se₃ by over half.", "The remaining notes are on the crystal's structure and ground state.", "A real form can lie above another if it is made at high pressure or temperature. DFT can also misrank two forms, as r²SCAN puts rutile above anatase, and hcp Co above bcc.", "r²SCAN binds trivalent Yb too weakly, by about 0.6 eV for each Yb atom beyond its usual error, and divalent YbCl₂ by 0.4, in our tests against measurement. It also puts Yb's filled 4f levels too high, which narrows the gap of a compound of divalent Yb or closes it.", "The ground state's two gaps alone don't show whether spin–orbit coupling has inverted the bands.", "Beside the open 4f shell of trivalent Ce, Eu or Yb, the gap in r²SCAN usually opens at the 4f levels, and was 4 to 8 times too narrow in our tests on five oxides.", "With spin–orbit coupling a gap in r²SCAN is usually too narrow, unless the bands are inverted, so it needn't be nearer the real one than the gap without.", "r²SCAN can choose the wrong magnetic order, or give one to a crystal that really has none."], "caution": "The crystal's structure or ground state is in some doubt; see the notes after the results.", "structure": {"origin_choice": 2, "cell": {"a": 4.371, "c": 10.03}, "sites": [["Li", "4a", 0, 0.75, 0.125], ["Yb", "4b", 0, 0.25, 0.375], ["O", "8e", 0, 0.25, 0.1498]], "relaxed_in": "r²SCAN", "starting_structure": "a calculated one from the Materials Project"}, "values": {"sites": {"Li": {"Vzz_1e21_V_per_m2": 0.23, "asymmetry": 0.55, "Vzz_axis": "along c", "isotope": "7Li", "quadrupole_coupling_size_MHz": 0.22, "highest_NQR_line_MHz": 0.115}, "Yb": {"Vzz_1e21_V_per_m2": null}, "O": {"Vzz_1e21_V_per_m2": -2.1, "asymmetry": 0.35, "isotope": "17O", "quadrupole_coupling_size_MHz": 1.3, "highest_NQR_line_MHz": 0.38}}}, "ground_state": {"method": "r²SCAN", "program": "dft", "energy_above_hull_meV_per_atom": 14, "magnetic_order": "ferromagnetic", "kind_of_order_is_decided_in_this_method": false}, "notes_on_the_results": {"notes": ["In 10²¹ V/m², Vzz comes out as +5.11 (asymmetry 0.66) at Yb. That isn't given as a value, since the f shell may be partly filled, and this calculation can't be relied on for which of its orbitals are filled.", "The gradients are those of the magnetic state, whose order, uneven filling of the orbitals or slight distortion can give a site a gradient or an asymmetry that the structure's symmetry forbids. Where it makes a site's atoms differ, the largest is given. Vzz runs from −2.10 to −1.55 at O. An NQR line leaves out the hyperfine field of that order, which would split it.", "The remaining notes are on the crystal's structure and ground state.", "The crystal lies 14 meV per atom above another structure of this formula, one built by analogy with a form of LiDyO₂, in space group Pnma.", "The magnetic order is undecided, since no other order was obtained on this structure.", "A distortion to a lower symmetry strains the crystal by up to 0.3% and shifts atoms by up to 0.06 Å, which is averaged out in the structure that is given."]}, "run_times": {"this_property": ["r²SCAN single point with electric field gradients, with its SCF unconverged (32 atoms, 144 k-points, spin-polarised): 8.4 min on 16 vCPUs (AMD EPYC).", "r²SCAN single point with electric field gradients (32 atoms, 144 k-points, spin-polarised): 7.2 min on 32 vCPUs (AMD EPYC).", "Together these used 6.1 vCPU-hours."]}}